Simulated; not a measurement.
{"formula": "In4AtBr3", "space_group": "Cmmm", "property": "relaxed structure and formation energy", "method": {"name": "r²SCAN+rVV10", "program": "our DFT code", "known_error": "On compounds with a large volume per atom in our tests, it missed measured formation enthalpies by 0.06 eV per atom and volumes by 1.7% on average."}, "notes": ["A learned potential took the relaxation's first steps, and DFT finished it. No distortion of lower symmetry was looked for, except any that an order of spins or orbitals brings, so the crystal may be unstable against one.", "The values with spin–orbit coupling rest on a further run, with no atom moved. All the others leave it out. In our tests on six compounds, our DFT code and VASP differed by 0.01 eV per atom on average in the coupling's effect on the formation energy.", "The hull is built from a list of measured and predicted phases of these elements, in the same method. Most of those were relaxed by a learned potential and then loosely by DFT, which in a few left the potential's cell as it was.", "A label such as In1 counts that element's sites, in the structure's order.", "Our list of phases has no other structure of this formula, so none was compared.", "Nearly all the compounds of At from which the hull is built are copies of like elements' compounds, so a missing competing phase is likelier than usual.", "Spin–orbit coupling, left out unless a result names it, is strong in At. In our r²SCAN tests it raised four astatides' formation energies by 0.2 eV per At atom, lowered KAtF₄'s by as much, and narrowed the astatides' gaps by up to 0.9 eV.", "Astatine has no stable isotope, so this crystal is radioactive.", "With spin–orbit coupling a gap in r²SCAN+rVV10 is usually too narrow, so it needn't be nearer the real one than the gap without."], "caution": "Some of these results are doubtful; see the notes after them.", "structure": {"cell": {"a": 9.301, "b": 13.334, "c": 4.769}, "sites": [["In", "4g", 0.2338, 0, 0], ["In", "4j", 0, 0.2425, 0.5], ["At", "2c", 0.5, 0, 0.5], ["Br", "2d", 0, 0, 0.5], ["Br", "4e", 0.25, 0.25, 0]], "relaxed_in": "r²SCAN+rVV10", "before_relaxation": {"source": "a guess, made by putting other elements into another crystal's structure, with its cell estimated from like compounds, by learned potentials and a fit to DFT's volumes", "space_group": "Cmmm", "cell": {"a": 9.517, "b": 13.451, "c": 4.752}, "sites": [["In", "4g", 0.2335, 0, 0], ["In", "4j", 0, 0.243, 0.5], ["At", "2c", 0.5, 0, 0.5], ["Br", "2d", 0, 0, 0.5], ["Br", "4e", 0.25, 0.25, 0]]}}, "values": {"formation_energy_eV_per_atom": -0.575, "energy_above_hull_meV_per_atom": 79, "band_gap_eV": 0.9, "gap_is_direct": true, "least_direct_gap_eV": 0.9, "density_g_per_cm3": 5.1, "volume_Å3_per_atom": 36.97, "magnetic_order": "none", "formation_energy_with_spin_orbit_eV_per_atom": -0.546, "band_gap_with_spin_orbit_eV": 0.72, "least_direct_gap_with_spin_orbit_eV": 0.72, "dimensions_of_bonding": 3, "is_polar": false, "nearest_neighbours_Å": {"In–Br": 3.23, "In–At": 3.43}, "neighbours": {"In1": "4 Br (2 at 3.23 and 2 at 3.34 Å) and 2 At at 3.44 Å [InBr₄At₂ octahedron, angles 88 to 95°]", "In2": "5 Br (1 at 3.23 and 4 at 3.33 Å) and 1 At at 3.43 Å [InBr₅At octahedron]", "At": "6 In (2 at 3.43 and 4 at 3.44 Å)", "Br1": "6 In at 3.23 Å", "Br2": "6 In (4 at 3.33 and 2 at 3.34 Å)"}, "lowest_mixture_of_other_formulas": [{"formula": "InBr", "space_group": "Cmcm", "share_of_atoms": 0.75, "formation_energy_eV_per_atom": -0.741, "structure_is_from": "the Materials Project"}, {"formula": "InAt", "space_group": "Cmcm", "share_of_atoms": 0.25, "formation_energy_eV_per_atom": -0.39, "structure_is_by_analogy": true}], "energy_above_that_mixture_meV_per_atom": 79}, "notes_on_the_results": {"notes": ["Through its 4 Br, In1 shares edges with 5 In, and corners with 10 In (In–Br–In 94 to 180°). Through its 5 Br, In2 shares edges with 8 In, and corners with 9 In (In–Br–In 94 to 180°). That count leaves out At.", "The formation energy is relative to fcc In, solid At₂ (a calculated form, as the solid has never been made) and solid Br₂.", "The relaxed crystal is itself among the listed phases, one built by analogy with a form of In₄IBr₃.", "No moments survive from a start with parallel spins.", "The band gap is direct, at Γ.", "Spin–orbit coupling changes the gap by at most a third, and on average narrows the direct gaps by under a third of the least one, so the bands are taken not to be inverted by it.", "At its size, the gap in r²SCAN+rVV10 is typically 20 to 40% too narrow, by our tests, and can be under half the real one."]}, "run_times": {"relaxation_and_ground_state": ["The learned potential PET-MAD, first guess at the structure, which DFT may not use (8 atoms): 10 s on 4 vCPUs (AMD EPYC).", "Our DFT code, r²SCAN+rVV10 single point, 2 runs (8 atoms): 31 s (54 k-points) and 40 s (32 k-points, spin-polarised) on 4 vCPUs (Intel Xeon).", "Our DFT code, r²SCAN+rVV10 relaxation (8 atoms, 32 k-points, 14 steps): 3.4 min on 4 vCPUs (Intel Xeon).", "Our DFT code, r²SCAN+rVV10 relaxation, 2 runs (8 atoms): 29 s (120 k-points, 4 steps) and 32 s (72 k-points, 6 steps) on 16 vCPUs (Intel Xeon).", "Our DFT code, r²SCAN+rVV10 single point with band energies (8 atoms, 80 k-points, bands at 86 k-points): 9 s on 16 vCPUs (Intel Xeon).", "Our DFT code, r²SCAN+rVV10 single point with band energies (8 atoms, 80 k-points, bands at 18 k-points): 41 s on 4 vCPUs (Intel Xeon).", "Our DFT code, r²SCAN+rVV10+SOC single point with band energies, 2 runs (8 atoms, 54 k-points): 45 s (bands at 10 k-points) and 3.1 min (with a search for the band edges over many further k-points) on 16 vCPUs (Intel Xeon).", "Together these used 1.7 vCPU-hours."]}}